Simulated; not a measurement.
{"formula": "Ni2PaTeO8", "space_group": "Cmmm", "property": "electric field gradients and quadrupole couplings", "method": {"name": "r²SCAN+U (U = 2.4 eV on Ni)", "program": "our DFT code", "known_error": "In our tests on 74 crystals, none a known magnet or with a U, 83 quadrupole couplings lay typically 10% from the measured ones, but small ones can be far off, and in four salts with nearly degenerate d orbitals Fe's Mössbauer splittings were mostly 1.6 to 3 times too large."}, "notes": ["The gradients are for atoms at rest. Vzz is the tensor's principal value of largest size. A coupling is the size of eQVzz/h, for the isotope's tabulated quadrupole moment Q (Stone, IAEA, INDC(NDS)-0833, 2021). A site's number counts its element's sites in the structure's order.", "Spin–orbit coupling is left out, which can move the gradients at and beside Pa and Te. In our tests it moved some heavy elements' by next to nothing, and Bi's in Bi₂Se₃ by over half.", "The gradient at Ni is less sure than the known error says. In our repeats of gradients over 0.3 × 10²¹ V/m² that passed our other checks, our DFT code's and VASP's sizes differed by over a quarter at 17 of 48 sites of Ni and 12 of 44 of Ir, against 4% of all others.", "The gradients are those of the magnetic state, whose order, uneven filling of the orbitals or slight distortion can give a site a gradient or an asymmetry that the structure's symmetry forbids. Where it makes a site's atoms differ, the largest is given. An NQR line leaves out the hyperfine field of that order, which would split it.", "The remaining notes are on the crystal's structure and ground state.", "Few compounds of Pa have been made, so a missing competing phase is likelier than usual.", "r²SCAN+U can choose the wrong magnetic order, or give one to a crystal that really has none."], "caution": "Some of these results are doubtful; see the notes after them.", "values": {"sites": {"Ni": {"Vzz_1e21_V_per_m2": -3.16, "asymmetry": 0.01, "isotope": "61Ni", "quadrupole_coupling_size_MHz": 12.4, "highest_NQR_line_MHz": 6.19}, "Pa": {"Vzz_1e21_V_per_m2": null}, "Te": {"Vzz_1e21_V_per_m2": -13.1, "asymmetry": 0.08}, "O1": {"Vzz_1e21_V_per_m2": -3.88, "asymmetry": 0.42, "Vzz_axis": "along b", "isotope": "17O", "quadrupole_coupling_size_MHz": 2.4, "highest_NQR_line_MHz": 0.698}, "O2": {"Vzz_1e21_V_per_m2": -13.3, "asymmetry": 0.94, "Vzz_axis": "along b", "isotope": "17O", "quadrupole_coupling_size_MHz": 8.23, "highest_NQR_line_MHz": 2.2}, "O3": {"Vzz_1e21_V_per_m2": 10.5, "asymmetry": 0.69, "Vzz_axis": "towards a neighbouring Te", "isotope": "17O", "quadrupole_coupling_size_MHz": 6.51, "highest_NQR_line_MHz": 1.81}}}, "structure": {"cell": {"a": 6.439, "b": 6.448, "c": 6.714}, "sites": [["Ni", "4k", 0, 0, 0.2695], ["Pa", "2b", 0.5, 0, 0], ["Te", "2c", 0.5, 0, 0.5], ["O", "4g", 0.1873, 0, 0], ["O", "4h", 0.2051, 0, 0.5], ["O", "8n", 0, 0.3041, 0.2792]], "relaxed_in": "r²SCAN+U (U = 2.4 eV on Ni)", "starting_structure": "a calculated one from the Alexandria database"}, "ground_state": {"method": "r²SCAN+U", "program": "our DFT code", "energy_above_hull_meV_per_atom": 128, "magnetic_order": "ferromagnetic", "kind_of_order_is_decided_in_this_method": false}, "notes_on_the_results": {"notes": ["In 10²¹ V/m², Vzz comes out as −81.1 (asymmetry 0.53) at Pa. That isn't given as a value, since the f shell may be partly filled, and this calculation can't be relied on for which of its orbitals are filled.", "By Löwdin's projections, O1's p orbital along the axis of Vzz holds 1.67 electrons, and the two across it 1.58 each on average; O2's p orbital along the axis of Vzz holds 1.90 electrons, and the two across it 1.60 each on average; O3's p orbital along the axis of Vzz holds 1.51 electrons, and the two across it 1.74 each on average. These counts move charge from anions to cations, so they compare only between sites with like neighbours, and to about 0.03 electron. In our tests such counts followed large changes of a gradient, but not always those of about 10%.", "At Ni and Te, a coarser mesh of k-points may change the gradient by up to a quarter, or by 0.04 × 10²¹ V/m² where it is small.", "Where the asymmetry is near 1, Vzz's sign and axis say little.", "The remaining notes are on the crystal's structure and ground state.", "The magnetic order is undecided, since the lowest states are too close to rank with confidence.", "The electrons with a U may settle in several states, and this is the lowest that a search found in this cell.", "The ground state's Fermi level lies about 0.5 eV below a gap of about 2.1 eV, with 1 hole between them for every 12 atoms.", "The crystal comes out as a metal with its U, which suits insulators: a U favours moments, and an order of charges or orbitals that would open a gap can be missed."]}, "run_times": {"this_property": ["Our DFT code, r²SCAN+U single point with electric field gradients, 2 runs (12 atoms, spin-polarised): 55 s (640 k-points) and 60 s (1,372 k-points) on 16 vCPUs (Intel Xeon).", "Our DFT code, r²SCAN+U single point (12 atoms, 784 k-points, spin-polarised): 67 s on 16 vCPUs (Intel Xeon).", "Together these used 49 vCPU-minutes."]}}